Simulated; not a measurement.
{"formula": "BaZnSi3O8", "space_group": "P-1", "property": "Seebeck coefficient against doping and temperature", "of": {"carriers": "electrons"}, "method": {"name": "Boltzmann equation at a constant relaxation time, on HSE06's bands with spin–orbit coupling, as our own script fitted them to its levels and r²SCAN's", "program": "The DFT code and BoltzTraP2 26.3.1", "known_error": "In our only tests with gaps over 1 eV in r²SCAN, on three oxides and TiCoSb, whose gaps reach 2.2 eV, it fell short of all 14 measured coefficients, typically by a third."}, "notes": ["BoltzTraP2 interpolated the bands from 131 k-points that symmetry leaves distinct, and misses further points near the edges by about 1 meV.", "Each mass is that of one parabolic band with as many electrons and the same conductivity or Seebeck coefficient.", "The values without an axis are for grains of all orientations side by side. In so low a symmetry the axes are the conductivity's principal ones, which are found anew at each doping and temperature.", "While one sign of carrier conducts, the coefficient depends on how the relaxation time changes with energy, and not on its length. The second set of values has scattering in proportion to the density of states, which in doped crystals missed measurements by more, nearly always falling short, and sometimes had the wrong sign.", "The highest power factor is sought among the dopings of 10¹⁷ to 10²¹ per cm³ that give the coefficient the carriers' own sign, and leave the Fermi level within 0.5 eV of the gap.", "Doping only moves the Fermi level in the static crystal's bands, which is crude at 10²¹ per cm³. Phonon drag and polarons are left out, and whether the crystal can be so doped or so heated isn't calculated.", "The remaining notes are on the crystal's structure and ground state.", "The gap in r²SCAN is typically 20 to 30% too narrow, by our tests."], "caution": "Some of these results are doubtful; see the notes after them.", "structure": {"cell": {"a": 7.306, "b": 7.583, "c": 8.189, "alpha": 113.33, "beta": 103.96, "gamma": 102.53}, "sites": [["Ba", "2i", 0.1301, 0.2878, 0.2592], ["Zn", "2i", 0.2136, 0.8201, 0.2044], ["Si", "2i", 0.2491, 0.1846, 0.8364], ["Si", "2i", 0.3314, 0.5842, 0.8291], ["Si", "2i", 0.366, 0.8063, 0.5907], ["O", "2i", 0.0424, 0.1288, 0.8703], ["O", "2i", 0.1993, 0.6743, 0.9442], ["O", "2i", 0.2553, 0.6948, 0.3632], ["O", "2i", 0.2701, 0.3357, 0.7408], ["O", "2i", 0.2688, 0.9724, 0.6996], ["O", "2i", 0.29, 0.6122, 0.6365], ["O", "2i", 0.3942, 0.1037, 0.3266], ["O", "2i", 0.4261, 0.3061, 0.0499]], "relaxed_in": "r²SCAN", "starting_structure": "a guess, made by putting other elements into another crystal's structure, and relaxing or resizing it with learned potentials"}, "values": {"net_doping_per_cm3": [1e+18, 1e+19, 1e+20, 1e+21], "seebeck_coefficient_microvolt_per_K": {"300 K": [-397, -207, -65, null], "600 K": [-487, -292, -119, null], "900 K": [-540, -344, -161, null]}, "seebeck_coefficient_with_scattering_by_density_of_states_microvolt_per_K": {"300 K": [-348, -164, -43, null], "600 K": [-439, -246, -84, null], "900 K": [-491, -296, -119, null]}, "seebeck_coefficient_by_axis_microvolt_per_K": {"best conducting": {"300 K": [-397, -207, -66, null], "600 K": [-488, -292, -119, null], "900 K": [-541, -344, -161, null]}, "second": {"300 K": [-397, -207, -65, null], "600 K": [-487, -292, -119, null], "900 K": [-541, -344, -161, null]}, "third": {"300 K": [-397, -207, -65, null], "600 K": [-487, -292, -119, null], "900 K": [-540, -343, -160, null]}}, "conductivity_over_relaxation_time_1e18_per_ohm_m_s": {"300 K": [0.059, 0.59, 5.7, null], "600 K": [0.057, 0.57, 5.6, null], "900 K": [0.056, 0.56, 5.5, null]}, "conductivity_over_relaxation_time_by_axis_1e18_per_ohm_m_s": {"best conducting": {"300 K": [0.061, 0.61, 5.9, null], "600 K": [0.06, 0.6, 5.8, null], "900 K": [0.059, 0.58, 5.7, null]}, "second": {"300 K": [0.059, 0.58, 5.6, null], "600 K": [0.057, 0.57, 5.5, null], "900 K": [0.056, 0.56, 5.5, null]}, "third": {"300 K": [0.057, 0.57, 5.5, null], "600 K": [0.055, 0.55, 5.4, null], "900 K": [0.054, 0.54, 5.3, null]}}, "fermi_level_above_the_conduction_band_bottom_eV": {"300 K": [-0.05, 0.02, 0.16, null], "600 K": [-0.16, -0.04, 0.15, null], "900 K": [-0.29, -0.11, 0.12, null]}, "conductivity_mass_in_electron_masses": {"300 K": [0.48, 0.48, 0.5, null], "600 K": [0.49, 0.49, 0.5, null], "900 K": [0.5, 0.5, 0.51, null]}, "seebeck_mass_in_electron_masses": {"300 K": [0.47, 0.47, 0.48, null], "600 K": [0.48, 0.48, 0.48, null], "900 K": [0.48, 0.48, 0.48, null]}, "highest_power_factor_over_relaxation_time_1e10_W_per_m_K2_s": {"300 K": 2.9, "600 K": 8.0, "900 K": 14}, "doping_at_that_power_factor_per_cm3": {"300 K": 3e+19, "600 K": 8e+19, "900 K": 1e+20}, "seebeck_coefficient_at_that_power_factor_microvolt_per_K": {"300 K": -130, "600 K": -131, "900 K": -135}, "gap_of_these_bands_eV": 6.03}, "ground_state": {"method": "r²SCAN", "program": "dft", "energy_above_hull_meV_per_atom": 0, "magnetic_order": "none"}, "notes_on_the_results": {"notes": ["The bands are r²SCAN's, corrected by a fit to HSE06's own levels at 37 k-points. Near the edges the fit misses a point that is left out of it by about 3 meV, on average.", "The bands have a gap of 6.03 eV, against a gap of 4.81 eV in r²SCAN with spin–orbit coupling.", "Within 0.3 eV of their bottom, the conduction bands have minima at Γ (one valley).", "A null Seebeck coefficient at one doping is where the Fermi level would lie over 0.5 eV beyond the gap, which wasn't calculated."]}, "run_times": {"this_property": ["r²SCAN+SOC single point with band energies, 4 runs (26 atoms, 36 k-points): from 14 s (bands at 7 k-points) to 2.1 min (bands at 94 k-points) on 16 vCPUs, summing to 3.2 min.", "Gaussian-process model of a hybrid's correction to the bands, 3 runs: 1 to 3 s each on 4 vCPUs (Intel Xeon), summing to 6 s.", "HSE06+SOC single point with band energies, 3 runs (26 atoms, 12 k-points, light settings): from 57 s (bands at 9 k-points) to 2.8 min (bands at 12 k-points) on 32 vCPUs, summing to 4.8 min.", "BoltzTraP2, band interpolation and Boltzmann transport (26 atoms, 14 bands, 131 irreducible k-points): 10 s on 4 vCPUs (Intel Xeon).", "BoltzTraP2, band interpolation and search for valleys (26 atoms, 14 bands, 131 irreducible k-points): 5 s on 4 vCPUs (Intel Xeon).", "Together these used 3.4 vCPU-hours."]}}